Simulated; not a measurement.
{"material": "amorphous SiO₂/largely crystalline HfO₂ with an oxide layer of 50% In and 50% Nd", "family": "dipole layers between amorphous silica and largely crystalline hafnia", "design": {"dopant": "Nd", "codopant": "In", "share": 50}, "added_cations_1e14_per_cm2": {"In": 3.63, "Nd": 3.63}, "method": "Learned potentials made this structure. NEP89 quenched the two films, and PET-MAD relaxed them, and then, with every mass set to 25 u, melted the middle of the stack at 5000 K, held it at 3200 K for 4.5 ps, cooled it to 1400 K in 9 ps and then to 100 K, and relaxed it. r²SCAN in our DFT code at 500 eV (PAW, Γ point, dipole correction) then relaxed it for up to 12 steps, towards 0.12 eV/Å. Atoms tagged 0 stayed where the potentials put them, and those tagged 2 moved as one body. The undoped stacks' and crystalline oxides' values were calculated beforehand in our DFT code, with the same PAW files. A threshold shift is the vacuum step of a blank, which is the same stack with a layer of HfO₂, less this stack's. The learned potential is poor for open 4f shells, so it melted La in place of Nd, and only the DFT relaxation tells the two apart. There Nd is trivalent, with its 4f electrons held in the core, so their levels are left out of the gap.", "check_against_measurements": "This method missed its check: for six elements, differences between mean shifts were 0.32 V off, where 0.25 was allowed and predicting no change gives 0.44. That supports a large change's direction, and not its size. The other quantities are unchecked. No measured shift was compared for In. No measured shift was compared for Nd.", "limits": "There is no silicon channel, gate metal or fixed charge, and the layer was put at the interface by hand. The potentials have no explicit long-range electrostatics. PET-MAD's energies favour large dipoles more than r²SCAN's do, so it probably exaggerates differences between layers. The slab's free faces can set its gap. The melt's height is fixed by an assumed volume for each oxide, which the added thickness mostly repeats.", "note": "This is one small glass. Its step scatters from glass to glass by 0.6 to 1.2 V, depending on the layer, so only the mean of many is a prediction. A state's shares are as our DFT code divides it among the atoms, and another division would give other shares.", "caution": "Some of these results are doubtful; see the notes after them.", "zero_of_the_shifts": "The blank only adds HfO₂ to HfO₂, which should shift nothing, yet its vacuum step lies 0.26 ± 0.05 V from that of the stack with no layer, for an unknown cause. So the zero of these shifts is unsure by about that much, and those from the blank were mostly more negative than the measured ones.", "threshold_shift_of_all_cells_V": {"mean": -0.443, "standard_error": 0.072, "cells": 127, "mean_from_the_stack_with_no_layer": -0.181}, "r2SCAN": {"vacuum_step_hafnia_less_silica_eV": -1.175, "slab_gap_eV": 3.805, "highest_filled_state_shares": {"O": 0.96, "Si": 0.0, "Hf": 0.04, "In": 0.0, "Nd": 0.0}, "lowest_empty_state_shares": {"O": 0.61, "Si": 0.04, "Hf": 0.07, "In": 0.26, "Nd": 0.02}, "threshold_shift_V": -0.465, "largest_force_left_eV_per_angstrom": 0.201, "dopants": {"In": {"effective_coordination_number": 4.17, "oxygen_bond_angstrom": 2.077, "share_of_its_oxygens_on_Si": 0.53, "share_of_its_oxygens_on_Hf": 0.47}, "Nd": {"effective_coordination_number": 5.41, "oxygen_bond_angstrom": 2.405, "share_of_its_oxygens_on_Si": 0.33, "share_of_its_oxygens_on_Hf": 0.62}}, "Si_O_Si_bridges": 42, "oxygens_on_one_Si": 12, "O_O_bonds": 0}, "HSE06_on_that_structure": {"vacuum_step_hafnia_less_silica_eV": -1.287, "slab_gap_eV": 4.928}, "structure_from_the_learned_potentials": {"cell_angstrom": [10.5, 10.5, 29.0], "elements": "O O Si O Si O Si O O O O Si O Si O O Si O O O O O O Si O O O O Si O O O Si Si Si O O Si O O Si O Si O O Si Si O O Si O Si Si O Si Si O O O O O O O O O O O Si O O Si Si O O Hf Hf O O O Hf Hf O O O O Hf Hf O Hf O Hf Hf O O O O O O O Hf Hf O O O O O O O O O Hf Hf O O O Hf Hf O O Hf O Hf O O O O Hf O Hf Hf O Hf Hf O O O O O Hf O Hf O O O O O O O In O In O Nd O Nd In O O O Nd O In O Nd", "tags": "00001100111011010101000000110000100001011011001110101111010001100100101011122122111212212221211121221111211112211212122221222111222112221212122111111111111111111111", "positions_angstrom": [[2.664, 7.051, 7.397], [5.564, 3.476, 7.868], [6.219, 0.589, 6.898], [2.446, 10.055, 8.808], [4.79, 4.21, 11.85], [5.796, 0.43, 10.26], [6.163, 3.412, 6.368], [1.375, 8.033, 5.364], [9.202, 6.8, 9.903], [6.617, 6.786, 9.975], [9.727, 8.735, 11.673], [8.824, 4.387, 7.186], [6.189, 3.848, 12.67], [7.0, 3.678, 14.061], [7.292, 1.156, 8.01], [10.401, 3.924, 12.363], [5.41, 6.345, 5.874], [4.005, 7.184, 9.692], [6.736, 7.254, 5.565], [1.055, 7.983, 9.898], [0.376, 8.959, 7.615], [8.032, 5.595, 7.866], [9.531, 3.603, 8.426], [0.558, 3.048, 8.448], [3.46, 4.846, 8.446], [6.916, 9.828, 6.164], [3.544, 3.64, 12.674], [3.567, 0.275, 11.641], [0.179, 8.973, 6.017], [4.008, 6.889, 5.18], [3.392, 2.081, 8.468], [5.607, 4.732, 5.55], [0.085, 5.368, 13.055], [7.649, 8.38, 6.356], [3.836, 6.4, 8.324], [9.908, 4.815, 6.045], [5.872, 1.86, 5.901], [8.153, 6.506, 14.773], [5.21, 6.528, 7.473], [0.304, 10.437, 10.008], [9.592, 10.243, 11.085], [7.77, 8.082, 7.966], [5.222, 7.117, 10.762], [0.501, 6.416, 11.871], [9.162, 8.438, 5.718], [3.307, 0.58, 7.846], [7.882, 6.81, 8.954], [9.753, 0.966, 12.152], [1.168, 5.14, 14.182], [0.934, 4.253, 5.94], [1.263, 7.049, 16.5], [4.21, 3.451, 8.732], [7.213, 0.987, 9.675], [9.959, 2.238, 16.355], [1.037, 9.35, 9.037], [5.1, 10.265, 11.605], [0.987, 2.714, 5.318], [4.64, 3.54, 10.332], [1.383, 4.032, 7.469], [1.86, 5.415, 5.306], [4.829, 0.07, 7.594], [0.827, 2.876, 10.02], [7.607, 2.419, 10.298], [2.594, 0.757, 6.391], [7.766, 3.491, 6.386], [5.807, 10.455, 13.031], [0.278, 0.039, 5.511], [2.464, 6.873, 5.777], [5.188, 8.535, 11.544], [0.528, 1.597, 7.7], [10.354, 7.458, 10.854], [1.073, 1.298, 6.17], [9.962, 4.924, 18.098], [1.759, 10.283, 16.552], [9.951, 2.978, 18.29], [2.452, 8.707, 23.399], [0.981, 8.71, 22.006], [8.355, 2.868, 13.848], [8.952, 8.718, 21.798], [2.454, 1.705, 23.398], [6.593, 1.758, 19.722], [7.666, 0.007, 19.41], [3.274, 4.228, 16.222], [1.306, 10.458, 23.82], [7.881, 0.52, 15.28], [2.453, 5.203, 23.396], [10.37, 3.456, 22.283], [1.202, 1.791, 18.248], [7.706, 5.208, 23.383], [3.751, 6.956, 23.769], [5.116, 6.957, 22.293], [4.216, 5.052, 19.576], [3.75, 10.456, 23.774], [7.177, 5.158, 14.863], [8.098, 2.983, 19.023], [5.553, 3.487, 20.258], [8.953, 1.707, 21.801], [6.487, 9.512, 16.713], [0.984, 5.206, 22.0], [5.114, 10.457, 22.296], [0.757, 6.51, 18.32], [4.695, 6.538, 15.286], [5.27, 0.06, 20.21], [1.301, 8.364, 18.978], [3.698, 8.711, 21.813], [1.133, 1.631, 14.114], [10.292, 10.434, 20.142], [2.719, 8.037, 14.191], [4.193, 8.737, 18.231], [6.228, 8.708, 22.0], [5.117, 3.456, 22.293], [9.638, 1.422, 14.547], [3.106, 3.426, 19.366], [6.23, 1.705, 22.006], [8.26, 10.346, 10.186], [10.371, 6.957, 22.282], [0.948, 10.231, 18.33], [9.003, 6.96, 23.751], [6.56, 10.455, 23.818], [7.705, 8.708, 23.385], [8.956, 5.209, 21.798], [3.163, 8.332, 19.771], [1.306, 3.457, 23.82], [9.001, 10.46, 23.762], [3.702, 1.704, 21.812], [0.315, 3.177, 20.173], [8.393, 9.064, 15.956], [9.583, 9.296, 17.703], [7.708, 1.706, 23.389], [10.368, 10.46, 22.286], [3.75, 3.453, 23.769], [6.007, 9.364, 18.688], [2.072, 2.002, 20.105], [6.23, 5.208, 21.999], [6.561, 3.461, 23.814], [1.308, 6.954, 23.814], [5.713, 5.204, 18.214], [9.001, 3.459, 23.754], [8.968, 8.955, 19.665], [3.702, 5.203, 21.813], [6.065, 1.071, 16.013], [0.984, 1.708, 22.004], [6.562, 6.959, 23.813], [5.801, 1.432, 17.934], [4.776, 6.975, 20.251], [8.787, 7.0, 16.192], [9.821, 7.002, 19.885], [2.543, 6.219, 19.155], [9.348, 2.878, 11.076], [2.479, 0.007, 19.709], [5.273, 4.843, 16.244], [9.208, 6.04, 13.647], [2.436, 2.034, 15.938], [7.366, 7.908, 14.441], [4.954, 8.727, 14.375], [2.67, 6.042, 15.15], [7.28, 7.874, 19.132], [9.953, 9.753, 14.841], [4.896, 5.859, 11.742], [2.126, 1.972, 11.953], [4.309, 0.559, 15.445], [1.225, 8.81, 15.239], [6.068, 3.021, 15.276], [7.852, 5.513, 19.474]]}, "structure_after_r2SCAN": {"cell_angstrom": [10.5, 10.5, 29.0], "elements": "O O Si O Si O Si O O O O Si O Si O O Si O O O O O O Si O O O O Si O O O Si Si Si O O Si O O Si O Si O O Si Si O O Si O Si Si O Si Si O O O O O O O O O O O Si O O Si Si O O Hf Hf O O O Hf Hf O O O O Hf Hf O Hf O Hf Hf O O O O O O O Hf Hf O O O O O O O O O Hf Hf O O O Hf Hf O O Hf O Hf O O O O Hf O Hf Hf O Hf Hf O O O O O Hf O Hf O O O O O O O In O In O Nd O Nd In O O O Nd O In O Nd", "tags": "00001100111011010101000000110000100001011011001110101111010001100100101011122122111212212221211121221111211112211212122221222111222112221212122111111111111111111111", "positions_angstrom": [[2.664, 7.051, 7.397], [5.564, 3.476, 7.868], [6.219, 0.589, 6.898], [2.446, 10.055, 8.808], [4.78, 4.311, 11.796], [5.816, 0.451, 10.31], [6.163, 3.412, 6.368], [1.375, 8.033, 5.364], [9.272, 6.727, 9.81], [6.672, 6.854, 9.978], [9.737, 8.601, 11.576], [8.824, 4.387, 7.186], [6.204, 3.808, 12.423], [7.076, 3.489, 13.737], [7.292, 1.156, 8.01], [10.66, 3.727, 12.198], [5.41, 6.345, 5.874], [4.045, 7.229, 9.668], [6.736, 7.254, 5.565], [1.133, 7.933, 9.852], [0.376, 8.959, 7.615], [8.032, 5.595, 7.866], [9.531, 3.603, 8.426], [0.558, 3.048, 8.448], [3.46, 4.846, 8.446], [6.916, 9.828, 6.164], [3.505, 3.903, 12.678], [3.667, 0.389, 11.757], [0.179, 8.973, 6.017], [4.008, 6.889, 5.18], [3.392, 2.081, 8.468], [5.607, 4.732, 5.55], [0.066, 5.202, 12.829], [7.649, 8.38, 6.356], [3.836, 6.4, 8.324], [9.908, 4.815, 6.045], [5.872, 1.86, 5.901], [8.157, 6.248, 14.316], [5.21, 6.528, 7.473], [0.26, 10.361, 9.932], [9.559, 10.096, 10.976], [7.77, 8.082, 7.966], [5.27, 7.197, 10.726], [0.602, 6.277, 11.723], [9.162, 8.438, 5.718], [3.307, 0.58, 7.846], [7.915, 6.81, 8.936], [9.686, 0.812, 12.03], [0.873, 5.113, 14.168], [0.934, 4.253, 5.94], [1.373, 6.811, 16.118], [4.21, 3.451, 8.732], [7.223, 0.943, 9.657], [9.992, 2.136, 15.901], [1.064, 9.309, 9.014], [5.16, 10.338, 11.686], [0.987, 2.714, 5.318], [4.554, 3.545, 10.341], [1.383, 4.032, 7.469], [1.86, 5.415, 5.306], [4.829, 0.07, 7.594], [0.893, 2.792, 9.978], [7.626, 2.369, 10.259], [2.594, 0.757, 6.391], [7.766, 3.491, 6.386], [5.95, 10.491, 13.11], [0.278, 0.039, 5.511], [2.464, 6.873, 5.777], [5.231, 8.6, 11.566], [0.528, 1.597, 7.7], [10.425, 7.356, 10.763], [1.073, 1.298, 6.17], [9.792, 4.7, 17.651], [1.618, 9.962, 16.101], [9.821, 2.754, 17.823], [2.32, 8.408, 22.854], [0.849, 8.411, 21.46], [8.403, 2.681, 13.372], [8.82, 8.419, 21.253], [2.321, 1.406, 22.853], [6.442, 1.482, 19.126], [7.545, -0.245, 18.952], [3.295, 3.872, 15.826], [1.174, 10.159, 23.274], [8.023, 0.345, 15.015], [2.32, 4.904, 22.851], [10.237, 3.157, 21.738], [1.049, 1.466, 17.781], [7.574, 4.91, 22.838], [3.618, 6.657, 23.223], [4.983, 6.658, 21.748], [4.097, 4.756, 19.053], [3.617, 10.157, 23.229], [7.273, 4.878, 14.648], [7.952, 2.763, 18.518], [5.369, 3.148, 19.721], [8.82, 1.408, 21.256], [6.374, 9.177, 15.964], [0.852, 4.907, 21.455], [4.981, 10.158, 21.75], [0.672, 6.254, 17.834], [4.721, 6.176, 14.92], [5.119, -0.239, 19.63], [1.228, 8.069, 18.527], [3.566, 8.412, 21.268], [1.22, 1.474, 13.795], [10.155, 10.127, 19.63], [2.74, 7.652, 13.763], [4.132, 8.439, 17.635], [6.096, 8.409, 21.454], [4.984, 3.157, 21.747], [9.708, 1.184, 14.195], [2.974, 3.112, 18.82], [6.098, 1.406, 21.461], [8.213, 10.228, 10.11], [10.239, 6.658, 21.736], [0.805, 9.913, 17.871], [8.871, 6.662, 23.206], [6.428, 10.156, 23.272], [7.573, 8.41, 22.839], [8.824, 4.91, 21.253], [3.123, 8.065, 19.208], [1.173, 3.158, 23.274], [8.869, 10.161, 23.216], [3.57, 1.405, 21.267], [0.215, 2.915, 19.66], [8.404, 8.829, 15.428], [9.474, 9.013, 17.209], [7.575, 1.407, 22.844], [10.235, 10.161, 21.741], [3.618, 3.154, 23.223], [5.897, 9.228, 17.986], [1.967, 1.693, 19.593], [6.098, 4.91, 21.453], [6.429, 3.162, 23.269], [1.176, 6.656, 23.269], [5.691, 4.923, 17.8], [8.868, 3.16, 23.209], [8.769, 8.671, 19.153], [3.57, 4.904, 21.267], [5.984, 0.695, 15.205], [0.852, 1.409, 21.458], [6.43, 6.66, 23.267], [5.838, 0.956, 17.294], [4.665, 6.669, 19.719], [8.97, 6.804, 15.596], [9.679, 6.746, 19.383], [2.438, 5.902, 18.652], [9.33, 2.768, 11.115], [2.389, -0.287, 19.189], [5.282, 4.472, 15.865], [9.025, 5.702, 13.062], [2.394, 1.669, 15.71], [7.305, 7.592, 13.969], [4.9, 8.283, 14.112], [2.713, 5.654, 14.731], [7.139, 7.663, 18.441], [9.987, 9.492, 14.347], [4.959, 5.946, 11.712], [2.227, 2.138, 11.859], [4.108, 0.263, 15.061], [1.233, 8.463, 14.779], [6.122, 2.729, 14.847], [7.783, 5.258, 18.955]]}, "notes_on_the_results": {"known_limit": "Where our DFT code holds a lanthanide's 4f shell in the core, it uses pslibrary's PAW files with an added f projector. That projector was set by agreement with VASP, so a repeat in VASP isn't wholly independent. "}, "run_times": ["melt and quench of 2 cells with the learned potential PET-MAD, 64 runs (164 atoms): 2,757 to 4,960 s each on 4 vCPUs (AMD EPYC, Intel Xeon).", "r²SCAN relaxation in our DFT code, 127 runs (164 atoms): 118 to 1,465 s each on 16 vCPUs (AMD EPYC, Intel Xeon).", "HSE06 single point in our DFT code, 4 runs (164 atoms): 840 to 1,235 s each on 16 vCPUs (Intel Xeon)."]}